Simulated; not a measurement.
{"formula": "CaMg2Sn2", "space_group": "P4/nmm", "property": "optical response and colour of a metal", "method": {"name": "r²SCAN", "program": "dft", "known_error": "In our tests on 21 metals, its reflectance near 633 nm missed the measured one by 4 percentage points in the median, but by 19 to 28 in copper, TiN and AuAl₂, and in an earlier test by 38 in VN."}, "notes": ["The spectrum is that of independent particles, without local fields or spin–orbit coupling. The free electrons' damping isn't calculated, but taken as 0.1 eV. The transitions between bands are smeared by 0.1 eV, and their lifetimes, which would smooth peaks and dips, are left out.", "A reflectance is a flat surface's at normal incidence, and the colour is that of its mirror reflection in daylight. They and ε are means over polarisations. The film is free-standing and has that mean ε, and the sunlight is AM1.5G. The sphere is far smaller than the wavelength, and a value for a range is a mean over photon energy.", "The lowest plasmon is taken as the first energy at which ε₁ rises through zero with an ε₂ under 2, or under 5 if that zero is sharp. The strongest peak of energy loss can lie far higher. Over 8 eV ε₁ often grazes zero, so the plasmon can be many eV wide, and another zero could have counted. Its energy hasn't been tested against measurement."], "structure": {"origin_choice": 2, "cell": {"a": 4.69, "c": 12.201}, "sites": [["Ca", "2c", 0.25, 0.25, 0.2484], ["Mg", "2a", 0.75, 0.25, 0], ["Mg", "2c", 0.25, 0.25, 0.6385], ["Sn", "2b", 0.75, 0.25, 0.5], ["Sn", "2c", 0.25, 0.25, 0.8597]], "relaxed_in": "r²SCAN", "starting_structure": "a calculated one from the Alexandria database"}, "values": {"unscreened_plasma_energy_of_free_electrons_eV": 4.26, "least_unscreened_plasma_energy_over_polarisations_eV": 0.8, "polarisation_of_plasmon_and_onset": "across c", "lowest_plasmon_eV": 12.02, "interband_onset_eV": null, "reflectance_percent": {"450 nm": 61, "550 nm": 52, "633 nm": 46, "650 nm": 46}, "permittivity_at_633_nm": {"ε1": 14, "ε2": 19}, "interband_ε2": {"0.5 eV": 15, "0.75 eV": 5.3, "1 eV": 6.1, "1.25 eV": 6.4, "1.5 eV": 11, "2 eV": 19, "3 eV": 22, "5 eV": 4.7}, "colour_CIELAB": {"L*": 77, "a*": -2, "b*": -9, "C*": 9}, "sunlight_absorbed_by_an_opaque_piece_percent": 46, "daylight_through_a_10_nm_film_percent": 17, "width_of_hyperbolic_range_eV": 0.74, "absorption_of_a_small_sphere_in_water_um2_per_um3": {"400 to 700 nm": 9.3, "700 to 1350 nm": 7.0}, "mean_interband_ε2_from_800_to_2500_nm": 7.4}, "ground_state": {"method": "r²SCAN", "program": "dft", "energy_above_hull_meV_per_atom": 77, "magnetic_order": "none"}, "notes_on_the_results": {"notes": ["The free electrons' plasma energy is 4.26 eV (5.2 across c and 0.8 along c). The plasmon is given for light polarised across c, where the crystal conducts best. That polarisation's ε₁ first rises through zero at 1.33 eV, but with an ε₂ of 8.5 that is too damped to count as a plasmon. The lowest zero that is sharp, or has little loss, is the plasmon at 12.02 eV.", "Up to 8 eV, the mean ε₂ of the transitions between bands has a local peak of 30 at 2.5 eV. For light polarised across c, the ε₂ of the transitions between bands is already over 1 at 0.3 eV, the lowest energy that is looked at, so no onset is given. A clear window, in which it stays under 1 just above the plasmon, is looked for only where the plasmon lies under 5 eV.", "At 633 nm, by axis, ε is 8.5 + 13i across c and 25 + 31i along c. Depending on the polarisation, it reflects 40% across c and 56% along c, a contrast of 16 points.", "Between 0.5 and 5 eV, a small sphere of it in water absorbs with its most prominent peak at 1.27 eV, where its cross-section for each volume is 10 μm² per μm³ and ε is −2.2 + 8.6i for the polarisation that absorbs most. By 5 eV that cross-section has risen further, to 102. The sphere's plasmon needs ε₁ near −3.5 and a small ε₂.", "From 0.3 eV, the lowest energy that is looked at, to 1.04 eV the crystal is hyperbolic: ε₁ is negative for one polarisation and positive for another, and in both larger in size than ε₂. The loss matters least at 0.72 eV, where ε is −43 + 14i across c and 22 + 2.7i along c. Its upper end is set by the negative ε₁, and just beyond it ε is −10 + 10i across c.", "The remaining notes are on the crystal's structure and ground state.", "Another structure of this formula, one built by analogy with a form of BaMg₂Sn₂, in space group P4/nmm too but with its atoms arranged differently, lies 10 meV per atom below the crystal."]}, "run_times": {"this_property": ["r²SCAN single point with independent-particle optics (10 atoms, 256 k-points, 128-point k-mesh for the optics, 144 bands, k·p interpolation between the k-points): 3.5 min on 4 vCPUs (Intel Xeon)."]}}